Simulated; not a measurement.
{"property": "XPS core-level shifts at a defect", "host": "wurtzite GaN", "formula": "GaN", "space_group": "P6_3mc", "defect": "As on a site of N next to an interstitial Be", "symbol": "As_N–Be_i(+2)", "charge": 2, "series": ["Core-level shifts of As in wurtzite GaN", "Core-level shifts of Be in wurtzite GaN", "Core-level shifts of the host's atoms around a guest on a site of N next to an interstitial Be in wurtzite GaN"], "method": "Every value is calculated by DFT, and not measured, in the plane-wave PAW program VASP 6.6.1. The cell has 156 sites, on a lattice from r²SCAN in our DFT code, with one mean-value k-point, a cutoff of 410 eV, a finer grid for the density than usual and the PAW files As_GW, Be_GW, Ga_d_GW and N. The start is the lowest state of this charge in an earlier search of many sites, shapes and spins, in r²SCAN and HSE06. Its relaxation is in the meta-GGA r²SCAN, as a closed shell. That state's bonds, charges and core levels are used to choose at most three atoms, within 5.5 Å of the defect. On that structure, r²SCAN, the screened hybrid HSE06 and the GGA PBEsol give each one's binding energy as the difference of two total energies (ΔSCF), without and with a whole core hole. Its electron leaves the cell, the valence electrons relax, and the atoms and the other core electrons are held. The hole has no spin, and there is no spin–orbit coupling. Such an energy holds a constant of the PAW file, so only its shift is given, from a reference in the same supercell. Our own code aligns each cell with the perfect one by its far atoms' core levels, and takes out the potential of a charged defect's images, as Kumagai and Oba's point charges (Phys. Rev. B 89, 195205) in the crystal's calculated static permittivity. Bader charges are from critic2, with the smooth valence density summed in the whole density's basins, so they can differ from all-electron ones. The warm-ups start from neutral atoms' density, which in a charged cell draws a harmless warning from VASP's mixer (BRMIX).", "definitions": "A positive shift is to a higher binding energy. It's that between two peaks of one sample, with one Fermi level, in the limit of few defects. A defect that moves the Fermi level also moves all the peaks together, which isn't counted. A charged defect's own potential is counted, with no screening by free carriers or by a nearby defect of the other sign. The initial-state part is from the Kohn–Sham core level in the ground state, and the screening part is the rest, which is negative where the electrons screen the hole better than at the reference. The final state is the one that an SCF with a closed shell reached, and there are no satellites, widths or intensities. Few atoms lie beside a dilute defect, so a shift doesn't show that its peak could be seen. A small v is a vacancy.", "lab_check": "This method missed its lab check, whose mark was a mean miss of 25%. On 36 shifts of a host's atom with one or two known bonds changed, r²SCAN's mean miss was 0.63 eV, or 56% of the measured shifts' mean size (59% in HSE06 and 52% in PBEsol). Of the 34 that were measured at 0.3 eV or more, it gave 33 the right sign and 1 almost no shift, but it gave the smaller shift of Si–H in silicon the wrong sign. All are lines of O, C, Si, Ge or As, so no metal's line was checked, and none was measured at a lone defect in a bulk crystal. They are of the same bond at a surface, at an interface or in a film, where its strain, screening and charge differ. Our shift was too large in 13 of the 14 where our defect was charged (mostly O–H), and too small in 15 of the 22 where it was neutral. On 6 shifts between two forms of a guest, mostly in heavily doped or implanted samples, r²SCAN's mean miss was 2.55 eV (89%), with every sign right. Most of that miss is from two shifts in SiO₂ between forms of opposite charge, which it made about 2.5 times too large.", "known_error": "In our tests in r²SCAN, a cell about twice as large moved 35 shifts at 16 charged defects by a mean 0.02 eV (1.5% of their mean size) and at most 0.08, and 12 shifts at 6 neutral ones by a mean 0.04 eV (6%) and at most 0.15, at a deep defect in silicon. A cutoff of 600 eV with harder PAW files for the light elements moved 20 shifts by a mean 0.01 eV (0.7%). Like atoms' core levels in the perfect cells differ by up to 0.04 eV, and mostly by under 0.01, so a shift of under 0.1 eV means little. Searching 61 defects again, with three times the random moves, found a lower state at 7 of their 183 stable charges (4%).", "notes": ["This PAW file for As freezes the shallow 3d shell that holds the hole, which can put its shifts off, above all beside O or F. ", "For Be 1s, r²SCAN's initial-state shifts are rough, and so are its screening parts. The whole shifts aren't affected."], "lines": [{"line": "As 3d", "atom": "As1", "which": "the defect's own As", "neighbours_in_r²SCAN": "4 Ga at 2.26 to 2.28 Å and 1 Be at 2.90 Å", "Bader_charge_in_r²SCAN_e": -0.96, "against": "the line of As_Ga(+2) in the same crystal", "shift_eV": {"r²SCAN": -4.24, "HSE06": -4.3, "PBEsol": -3.88}, "agreement_between_methods": "The three methods agree on the sign. They span 0.42 eV, or 10% of their mean size.", "parts_in_r²SCAN_eV": {"initial_state": -4.28, "screening": 0.04}, "alignment_and_images_included_in_r²SCAN_eV": 0.07, "reference_sites_in_r²SCAN": [{"neighbours": "4 N at 1.83 to 1.84 Å", "Bader_charge_e": 2.1}]}, {"line": "Be 1s", "atom": "Be2", "which": "the defect's own Be", "neighbours_in_r²SCAN": "3 N at 1.71 Å and 6 Ga at 2.27 to 2.59 Å", "Bader_charge_in_r²SCAN_e": 1.68, "against": "the line of Be_Ga(-1) in the same crystal", "shift_eV": {"r²SCAN": 2.97, "HSE06": 3.1, "PBEsol": 2.86}, "agreement_between_methods": "The three methods agree on the sign. They span 0.24 eV, or 8% of their mean size.", "alignment_and_images_included_in_r²SCAN_eV": 1.14, "reference_sites_in_r²SCAN": [{"neighbours": "4 N at 1.82 to 1.83 Å", "Bader_charge_e": 1.71}]}, {"line": "Ga 2p", "atom": "Ga7", "which": "the Ga whose bonds the defect changes most, or one of several such, which is on or near a site of its own, 2.3 Å from the nearest part of the defect", "neighbours_in_r²SCAN": "3 N at 1.89 to 2.02 Å, 1 As at 2.26 Å and 1 Be at 2.58 Å", "Bader_charge_in_r²SCAN_e": 1.39, "against": "the line of Ga in the perfect crystal", "shift_eV": {"r²SCAN": 0.88, "HSE06": 0.89, "PBEsol": 0.86}, "agreement_between_methods": "The three methods agree on the sign. They span 0.03 eV, or 3% of their mean size.", "parts_in_r²SCAN_eV": {"initial_state": 1.16, "screening": -0.28}, "alignment_and_images_included_in_r²SCAN_eV": 0.74, "reference_sites_in_r²SCAN": [{"neighbours": "4 N at 1.95 Å", "Bader_charge_e": 1.61}]}], "structure_in_r²SCAN": {"shape": "One As lies on a 4-fold site of N, with 4 Ga at 2.26 to 2.28 Å and 1 Be at 2.90 Å. One Be lies between the sites, with 3 N at 1.71 Å and 6 Ga at 2.27 to 2.59 Å. Those two atoms are 2.90 Å apart.", "largest_force_eV_per_Å": 0.03, "triplet_above_the_closed_shell_at_this_structure_and_k_point_eV": 3.01, "nearest_and_most_shifted_atoms": {"columns": "atom, x, y and z (Å from the defect's middle), Bader charge (e), and initial-state shift (eV; As 3d, Be 1s, Ga 2p and N 1s) from its own site in the perfect crystal, or for one of the defect's own atoms from its reference", "rows": ["As1 -0.773 0.450 -1.142 -0.96 -4.28", "N3 2.235 -1.290 1.420 -1.84 +1.40", "N4 -0.632 -1.356 1.508 -1.84 +1.40", "N5 0.857 1.221 1.513 -1.84 +1.40", "Ga6 -0.795 -1.709 -0.479 +1.39 +1.16", "Ga7 1.091 1.537 -0.472 +1.39 +1.16", "Ga8 -2.625 1.513 -0.393 +1.43 +0.80", "Ga9 -0.960 0.550 2.207 +1.59 +1.49", "Ga10 -0.776 0.447 -3.421 +1.45 +0.70", "Ga11 0.835 -2.493 2.241 +1.59 +1.23", "Ga12 2.577 0.523 2.241 +1.59 +1.22", "Ga13 2.436 -1.402 -0.599 +1.60 +1.03", "N14 0.864 -2.407 -1.151 -1.60 +0.76", "N15 2.530 0.462 -1.151 -1.60 +0.77", "N16 -2.413 3.278 -1.135 -1.60 +0.56"]}, "references": {"As_Ga(+2)": "One As lies on a 4-fold site of Ga, with 4 N at 1.83 to 1.84 Å.", "Be_Ga(-1)": "One Be lies on a 4-fold site of Ga, with 4 N at 1.82 to 1.83 Å."}, "primitive_cell_Å": ["3.1839 0.0000 0.0000", "-1.5920 2.7574 0.0000", "0.0000 0.0000 5.1846"], "supercell_matrix": [[3, -1, 1], [-2, -3, 2], [1, -2, -2]], "nearest_image_Å": 12.6}, "run_times": ["r²SCAN relaxation in VASP, with core levels and a triplet's single point, 3 runs (156 to 157 atoms): 820 to 1,399 s each on 16 vCPUs (AMD EPYC, Intel Xeon).", "r²SCAN relaxation of the perfect cell in VASP, with core levels (156 atoms): 701 s on 16 vCPUs (AMD EPYC).", "r²SCAN single point in VASP, and its Bader charges in critic2, 4 runs (156 to 157 atoms): 484 to 708 s each on 16 vCPUs (AMD EPYC, Intel Xeon).", "r²SCAN single points without a core hole and with each, in VASP, from a semilocal warm-up, 5 runs (156 to 157 atoms): 855 to 1,594 s each on 16 vCPUs (AMD EPYC, Intel Xeon).", "HSE06 single point without a core hole, in VASP, from a semilocal warm-up, 4 runs (156 to 157 atoms): 2,065 to 3,353 s each on 16 vCPUs (AMD EPYC, Intel Xeon).", "HSE06 single point with a core hole, in VASP, from a semilocal warm-up, 7 runs (156 to 157 atoms): 1,604 to 4,526 s each on 16 vCPUs (AMD EPYC, Intel Xeon).", "PBEsol single points without a core hole and with each, in VASP, from a semilocal warm-up, 5 runs (156 to 157 atoms): 443 to 954 s each on 16 vCPUs (AMD EPYC).", "PBEsol single point without a core hole, in VASP, from a semilocal warm-up (156 atoms): 181 s on 16 vCPUs (Intel Xeon)."]}